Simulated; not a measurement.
{"series": "Defects on Zn's site in ZnO, at a charge of 0, as scatterers of heat", "what_changes": "the guest", "about": "These values are gathered from the members' own records, and the series may have further members that aren't given here. A pair of members is compared in the methods that have both. The methods disagree on it if two put it in opposite orders, each by more than any stated margin, and it's otherwise too close to tell if one is within that margin. Signs are counted likewise. A percentage is null where the mean size is within the margin. Agreement between methods doesn't show that they're right.", "quantities": [{"quantity": "the thermal resistivity that 1e20 defects per cm³ add at 300 K, in m K/kW", "methods_and_checks": ["Each value is from VASP's force constants in that method, our T-matrix for one defect, and phono3py's Boltzmann equation, with our own sum over the three lowest branches. HSE06 and PBEsol take part of their force constants from r²SCAN, so the three aren't independent. Scattering by free carriers is left out, and for dopants that give them the measured added resistivity is typically four times r²SCAN's. For other impurities r²SCAN's is typically off by a factor of 1.6, either way. Both missed our pass mark of 1.5. Defects nearly always lower the conductivity, so the tally of signs says little here."], "members": [{"member": "Be", "r²SCAN": 5.67, "HSE06": 4.49, "PBEsol": 5.6}, {"member": "Mg", "r²SCAN": 2.59, "HSE06": 2.07, "PBEsol": 2.48}, {"member": "Ca", "r²SCAN": 6.38, "HSE06": 4.64, "PBEsol": 5.46}, {"member": "Mn", "r²SCAN": 1.21, "HSE06": 0.596, "PBEsol": 2.51}, {"member": "Co", "r²SCAN": 0.198, "HSE06": 0.121, "PBEsol": 0.752}, {"member": "Cu", "r²SCAN": 7.01, "HSE06": 13.9}, {"member": "Sr", "r²SCAN": 14.3, "HSE06": 12.5, "PBEsol": 14.0}, {"member": "Rh", "r²SCAN": 12.5, "HSE06": 9.73, "PBEsol": 14.9}, {"member": "Cd", "r²SCAN": 9.83, "HSE06": 8.2, "PBEsol": 9.8}, {"member": "Ba", "r²SCAN": 20.3, "HSE06": 18.5, "PBEsol": 20.3}, {"member": "Pt", "note": "It's rough in r²SCAN, for a reason that its own record gives. In r²SCAN the guest has moved 0.5 Å off the site of the Zn that it replaces, so it isn't a plain substitution.", "r²SCAN": 22.9, "HSE06": 22.6, "PBEsol": 24.4}, {"member": "Pb", "r²SCAN": 20.1, "HSE06": 19.4, "PBEsol": 20.4}], "agreement": {"all methods": {"on_each_member's_sign": {"agree": 12, "disagree": 0}, "on_each_pair's_order": {"agree": 59, "disagree": 7}}, "HSE06 against r²SCAN": {"on_each_member's_sign": {"agree": 12, "disagree": 0}, "on_each_pair's_order": {"agree": 62, "disagree": 4}, "mean_difference": -0.52, "mean_absolute_difference_as_percent_of_the_mean_size": 16.3, "mean_absolute_difference_in_changes_between_members_as_percent_of_their_mean_size": 23.3}, "PBEsol against r²SCAN": {"on_each_member's_sign": {"agree": 11, "disagree": 0}, "on_each_pair's_order": {"agree": 51, "disagree": 4}, "mean_difference": 0.42, "mean_absolute_difference_as_percent_of_the_mean_size": 6.5, "mean_absolute_difference_in_changes_between_members_as_percent_of_their_mean_size": 11.1}}}, {"quantity": "the fall in the conductivity, as a mean over directions, at 300 K with 1e20 defects per cm³, in per cent", "methods_and_checks": ["Each value is from VASP's force constants in that method, our T-matrix for one defect, and phono3py's Boltzmann equation, with our own sum over the three lowest branches. HSE06 and PBEsol take part of their force constants from r²SCAN, so the three aren't independent. Scattering by free carriers is left out, and for dopants that give them the measured added resistivity is typically four times r²SCAN's. For other impurities r²SCAN's is typically off by a factor of 1.6, either way. Both missed our pass mark of 1.5. Defects nearly always lower the conductivity, so the tally of signs says little here."], "members": [{"member": "Be", "r²SCAN": 20.5, "HSE06": 18.8, "PBEsol": 19.8}, {"member": "Mg", "r²SCAN": 10.6, "HSE06": 9.6, "PBEsol": 9.8}, {"member": "Ca", "r²SCAN": 22.5, "HSE06": 19.3, "PBEsol": 19.4}, {"member": "Mn", "r²SCAN": 5.2, "HSE06": 3.0, "PBEsol": 9.9}, {"member": "Co", "r²SCAN": 0.9, "HSE06": 0.6, "PBEsol": 3.2}, {"member": "Cu", "r²SCAN": 24.2, "HSE06": 41.7}, {"member": "Sr", "r²SCAN": 39.5, "HSE06": 39.1, "PBEsol": 38.1}, {"member": "Rh", "r²SCAN": 36.4, "HSE06": 33.4, "PBEsol": 39.5}, {"member": "Cd", "r²SCAN": 31.0, "HSE06": 29.7, "PBEsol": 30.1}, {"member": "Ba", "r²SCAN": 48.0, "HSE06": 48.8, "PBEsol": 47.1}, {"member": "Pt", "note": "It's rough in r²SCAN, for a reason that its own record gives. In r²SCAN the guest has moved 0.5 Å off the site of the Zn that it replaces, so it isn't a plain substitution.", "r²SCAN": 51.1, "HSE06": 53.8, "PBEsol": 51.8}, {"member": "Pb", "r²SCAN": 47.8, "HSE06": 50.0, "PBEsol": 47.2}], "agreement": {"margin": 1.0, "all methods": {"on_each_member's_sign": {"agree": 11, "disagree": 0, "too_close_to_tell": 1}, "on_each_pair's_order": {"agree": 59, "disagree": 4, "too_close_to_tell": 3}}, "HSE06 against r²SCAN": {"on_each_member's_sign": {"agree": 11, "disagree": 0, "too_close_to_tell": 1}, "on_each_pair's_order": {"agree": 61, "disagree": 3, "too_close_to_tell": 2}, "mean_difference": 0.842, "mean_absolute_difference_as_percent_of_the_mean_size": 10.7, "mean_absolute_difference_in_changes_between_members_as_percent_of_their_mean_size": 24.3}, "PBEsol against r²SCAN": {"on_each_member's_sign": {"agree": 10, "disagree": 0, "too_close_to_tell": 1}, "on_each_pair's_order": {"agree": 51, "disagree": 1, "too_close_to_tell": 3}, "mean_difference": 0.218, "mean_absolute_difference_as_percent_of_the_mean_size": 6.1, "mean_absolute_difference_in_changes_between_members_as_percent_of_their_mean_size": 12.0}}}, {"quantity": "the guest's mean stiffness against being moved alone, as a change in per cent from that of the atom that it replaces", "methods_and_checks": ["Each value is from VASP's force constants in that method, our T-matrix for one defect, and phono3py's Boltzmann equation, with our own sum over the three lowest branches. HSE06 and PBEsol take part of their force constants from r²SCAN, so the three aren't independent. Scattering by free carriers is left out, and for dopants that give them the measured added resistivity is typically four times r²SCAN's. For other impurities r²SCAN's is typically off by a factor of 1.6, either way. Both missed our pass mark of 1.5."], "members": [{"member": "Be", "r²SCAN": -4.0, "HSE06": -3.0, "PBEsol": 2.0}, {"member": "Mg", "r²SCAN": 22.0, "HSE06": 20.0, "PBEsol": 20.0}, {"member": "Ca", "r²SCAN": 10.0, "HSE06": 11.0, "PBEsol": 11.0}, {"member": "Mn", "r²SCAN": -6.0, "HSE06": -2.0, "PBEsol": -11.0}, {"member": "Co", "r²SCAN": 1.0, "HSE06": 8.0, "PBEsol": 0.0}, {"member": "Cu", "r²SCAN": -37.0, "HSE06": -15.0}, {"member": "Sr", "r²SCAN": 6.0, "HSE06": 9.0, "PBEsol": 9.0}, {"member": "Rh", "r²SCAN": -25.0, "HSE06": -15.0, "PBEsol": -31.0}, {"member": "Cd", "r²SCAN": 0.0, "HSE06": 3.0, "PBEsol": 2.0}, {"member": "Ba", "r²SCAN": -3.0, "HSE06": 1.0, "PBEsol": 0.0}, {"member": "Pt", "note": "It's rough in r²SCAN, for a reason that its own record gives. In r²SCAN the guest has moved 0.5 Å off the site of the Zn that it replaces, so it isn't a plain substitution.", "r²SCAN": 0.0, "HSE06": -4.0, "PBEsol": 12.0}, {"member": "Pb", "r²SCAN": 5.0, "HSE06": 7.0, "PBEsol": 10.0}], "agreement": {"margin": 2.0, "all methods": {"on_each_member's_sign": {"agree": 6, "disagree": 1, "too_close_to_tell": 5}, "on_each_pair's_order": {"agree": 45, "disagree": 4, "too_close_to_tell": 17}}, "HSE06 against r²SCAN": {"on_each_member's_sign": {"agree": 7, "disagree": 0, "too_close_to_tell": 5}, "on_each_pair's_order": {"agree": 52, "disagree": 1, "too_close_to_tell": 13}, "mean_difference": 4.25, "mean_absolute_difference_as_percent_of_the_mean_size": 52.9, "mean_absolute_difference_in_changes_between_members_as_percent_of_their_mean_size": 41.4}, "PBEsol against r²SCAN": {"on_each_member's_sign": {"agree": 6, "disagree": 0, "too_close_to_tell": 5}, "on_each_pair's_order": {"agree": 40, "disagree": 1, "too_close_to_tell": 14}, "mean_difference": 1.64, "mean_absolute_difference_as_percent_of_the_mean_size": 56.1, "mean_absolute_difference_in_changes_between_members_as_percent_of_their_mean_size": 47.7}}}]}